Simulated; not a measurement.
{"formula": "Co2FeGe", "space_group": "Fm-3m", "property": "vacancy", "of": {"defect": "Ge vacancy", "ends_as": "Co on Ge's site beside a vacancy of Co", "charge": 0}, "method": {"name": "r²SCAN supercell, relaxed in a fixed cell", "program": "dft", "known_error": "In 25 pure metals the vacancy's energy was 0.3 eV from the measured one on average and up to 1.1 eV off; no alloy or metallic compound was checked, and of magnetic compounds only two oxides, whose O vacancies were 0.3 and 0.9 eV too high."}, "notes": ["It is in a ferromagnetic supercell of 64 atoms that repeats every 9.9 Å.", "In the compound the chemical potential of Ge is at most its element's, and wherever it is lower, the vacancy costs less by as much.", "The remaining notes are on the crystal's structure and ground state.", "r²SCAN can give a metal moments that are too large, or that the real one lacks, and can choose the wrong order."], "structure": {"cell": {"a": 5.703}, "sites": [["Co", "8c", 0.25, 0.25, 0.25], ["Fe", "4a", 0, 0, 0], ["Ge", "4b", 0.5, 0.5, 0.5]], "relaxed_in": "r²SCAN", "starting_structure": "a calculated one from the Materials Project"}, "values": {"formation_energy_with_its_atom_put_in_its_element_eV": 1.6, "the_same_with_no_atom_moved_eV": 2.5, "element_as": "Ge (space group Fd-3m)", "change_of_net_moment_muB": -2.0}, "ground_state": {"method": "r²SCAN", "program": "dft", "energy_above_hull_meV_per_atom": 0, "magnetic_order": "ferromagnetic"}, "notes_on_the_results": {"notes": ["Relaxing moves the nearest atoms: 8 Co by between 2.32 Å inwards and 0.04 Å outwards; 6 Fe by 0.08 Å inwards on average. One Co atom moves into the empty site and leaves its own, so the defect is an antisite beside a vacancy of Co. The distances that shorten by 0.4 Å or more, to under 3.6 Å, are 3 Co–Co from 4.03 to 2.50 Å, 1 Co–Co from 4.94 to 2.61 Å and 3 Co–Fe from 4.73 to 2.90 Å.", "A learned potential (PET-OMat) gave DFT its first guess. It also pushed the atoms around this vacancy to look for other minima, and the lowest that it reached in that way led DFT to the form that counts. Such a search can miss a still lower one. Also relaxed: the same site from its first guess, 0.72 eV higher (its largest move is Fe's 0.05 Å)."]}, "run_times": {"this_property": ["The learned potential PET-OMat, relaxations of a supercell with a vacancy (63 atoms, 1 defect position): 34 s on 16 vCPUs (AMD EPYC).", "r²SCAN relaxation in a fixed cell, 3 runs (3×3×3 k-mesh, spin-polarised): from 40 s to 1.8 min (both of those: 63 atoms, 5 steps) on 16 vCPUs (AMD EPYC), summing to 4.2 min.", "r²SCAN single point, 2 runs (4 atoms, spin-polarised): 6 s (432 k-points) and 11 s (3,456 k-points) on 4 vCPUs (AMD EPYC).", "r²SCAN single point, 2 runs (63 atoms, spin-polarised): 84 s (3×3×3 k-mesh) and 7.2 min (6×6×6 k-mesh) on 16 vCPUs (AMD EPYC).", "Together these used 3.6 vCPU-hours.", "Its runs, timed or not, include those on the perfect crystal, but not any shared ones behind its element's energy."]}}